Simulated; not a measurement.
{"formula": "InAl3N4", "space_group": "Cm", "property": "vacancy", "of": {"defect": "In vacancy", "charge": 0}, "method": {"name": "r²SCAN supercell, relaxed in a fixed cell", "program": "dft", "known_error": "In 25 pure metals the vacancy's energy was 0.3 eV from the measured one on average and up to 1.1 eV off, and five vacancies other than O's in compounds with a gap were 0.2 to 1.1 eV too low; no alloy or metallic compound was checked, and of magnetic compounds only two oxides, whose O vacancies were 0.3 and 0.9 eV too high."}, "notes": ["It is in a supercell of 80 atoms that repeats every 10.0 Å.", "In the compound the chemical potential of In is at most its element's, and wherever it is lower, the vacancy costs less by as much.", "Only the neutral defect was calculated, though in a crystal with a gap a charged one may cost less.", "The remaining notes are on the crystal's structure and ground state.", "The gap in r²SCAN is typically 20 to 30% too narrow, by our tests."], "caution": "Some of these results are doubtful; see the notes after them.", "structure": {"cell": {"a": 11.774, "b": 3.202, "c": 5.575, "beta": 117.84}, "sites": [["In", "2a", 0, 0, 0], ["Al", "2a", 0.2443, 0, 0.5813], ["Al", "2a", 0.4968, 0, 0.5036], ["Al", "2a", 0.7546, 0, 0.0932], ["N", "2a", 0.2037, 0, 0.2049], ["N", "2a", 0.4232, 0, 0.734], ["N", "2a", 0.6861, 0, 0.6944], ["N", "2a", 0.9375, 0, 0.2983]], "relaxed_in": "r²SCAN", "starting_structure": "an ordered model of a disordered alloy, made by putting other elements into a structure from the Materials Project or the Crystallography Open Database and relaxing it with the learned potential PET-OMat"}, "values": {"formation_energy_with_its_atom_put_in_its_element_eV": 5.69, "the_same_with_no_atom_moved_eV": 6.06, "element_as": "tetragonal In (space group I4/mmm)", "change_of_net_moment_muB": 3.0}, "ground_state": {"method": "r²SCAN", "program": "dft", "energy_above_hull_meV_per_atom": 85, "magnetic_order": "none"}, "notes_on_the_results": {"notes": ["Relaxing moves the nearest atoms: 4 N by between 0.07 Å inwards and 0.05 Å outwards.", "The crystal's gap in r²SCAN is 2.75 eV, and the vacancy leaves 3.0 empty states in it, about 1.2 eV above the valence band (from 1.0 to 1.5 eV in this cell). Its filled levels lie up to about 0.1 eV above the valence band.", "Many real oxides, nitrides and halides trap a hole on one or two anions beside a cation's vacancy, and a functional without exact exchange tends to spread it. So such a vacancy's empty levels may lie much deeper in the gap, and nothing here shows that it is a shallow acceptor.", "A learned potential (PET-OMat) gave DFT its first guess. It also pushed the atoms around this vacancy to look for other minima, and the lowest that it reached in that way led DFT to a higher form. Four further starting structures for DFT had a new bond between two of the vacancy's anions. Those gave no clearly lower form. Also relaxed: the same site from a pushed guess, 1.00 eV higher (its largest move is N's 0.72 Å, its shortest new contact is N–N at 1.77 Å and its highest filled level lies about 0.5 eV above the valence band); the same site from a starting structure with bonded anions, 1.91 eV higher (its largest move is N's 1.61 Å, its shortest new contact is N–N at 1.50 Å and its highest filled level lies about 0.8 eV above the valence band); the same site from a starting structure with bonded anions, 2.02 eV higher (its largest move is N's 1.25 Å, its shortest new contact is N–N at 1.38 Å and its highest filled level lies about 1.1 eV above the valence band)."]}, "run_times": {"this_property": ["The learned potential PET-OMat, relaxations of a supercell with a vacancy (79 atoms, 1 defect position): 54 s on 16 vCPUs (AMD EPYC).", "r²SCAN relaxation in a fixed cell, 13 runs (9 k-points): from 23 s (80 atoms, 5 steps) to 86 s (79 atoms, spin-polarised, 10 steps) on 16 vCPUs (AMD EPYC), summing to 10 min.", "r²SCAN single point, 17 runs (79 atoms, spin-polarised): from 25 s (9 k-points) to 64 s (3×3×3 k-mesh) on 16 vCPUs (AMD EPYC), summing to 10 min.", "r²SCAN single point, 2 runs (8 atoms): 7 s (90 k-points) and 12 s (270 k-points) on 4 vCPUs (AMD EPYC).", "Together these used 5.8 vCPU-hours.", "Its runs, timed or not, include those on the perfect crystal, but not any shared ones behind its element's energy."]}}